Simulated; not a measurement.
{"formula": "KAgCO3", "space_group": "Ibca", "property": "band gap", "method": {"name": "HSE06, without phonons or spin–orbit coupling, but for the values that name the coupling", "program": "dft", "known_error": "In our tests on 80 compounds of Cu or Ag, HSE06 missed the measured gap by 0.35 eV on average, and was usually too narrow."}, "notes": ["HSE06's band edges were sought on its k-mesh, at points where the ground state's bands lie at or near their edges, and where its own levels pointed to a narrower gap. So a place that symmetry doesn't fix is usually taken from those bands, and is only rough.", "Coordinates of k are in the reciprocal axes of the conventional cell."], "caution": "The crystal's structure or ground state is in some doubt; see the notes after the results.", "structure": {"cell": {"a": 5.685, "b": 5.882, "c": 20.581}, "sites": [["K", "8e", 0, 0.25, 0.1808], ["Ag", "8d", 0.25, 0.3648, 0], ["C", "8e", 0, 0.25, 0.3727], ["O", "8e", 0, 0.25, 0.3108], ["O", "16f", 0.1432, 0.115, 0.4028]], "relaxed_in": "r²SCAN", "starting_structure": "a calculated one from the Materials Project"}, "values": {"band_gap_eV": 3.79, "gap_type": "indirect, but nearly direct", "valence_top_at": "near k = (0.29, 0, 0)", "conduction_bottom_at": "Γ", "least_direct_gap_eV": 3.81, "least_direct_gap_at": "Γ", "band_gap_with_spin_orbit_eV": 3.78}, "ground_state": {"method": "r²SCAN", "program": "dft", "energy_above_hull_meV_per_atom": 0, "band_gap_eV": 2.68, "magnetic_order": "none"}, "notes_on_the_results": {"notes": ["The gap with spin–orbit coupling is HSE06's, less the 0.01 eV that the coupling takes from the gap in r²SCAN on this structure.", "The remaining notes are on the crystal's structure and ground state.", "The crystal's relaxation moved far from the starting structure."]}, "run_times": {"this_property": ["HSE06 single point with band energies (24 atoms, 32 k-points, bands at 3 k-points): 35 s on 16 vCPUs (AMD EPYC).", "r²SCAN+SOC single point with band energies (24 atoms, 32 k-points, with a search for the band edges over many further k-points): 23 s on 16 vCPUs (AMD EPYC).", "Together these used 15 vCPU-minutes.", "Of these, the runs added for a study of the band edges with spin–orbit coupling (methods run: r²SCAN+SOC) used 6.1 vCPU-minutes.", "A calculation may also rest on runs that weren't added for it."]}}